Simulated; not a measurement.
{"formula": "CaGa2TeO6", "space_group": "C2/c", "property": "large polarons", "method": {"name": "r²SCAN, by Fröhlich's model and Feynman's solution of it, from the band masses, the Born charges and the vibrations at Γ", "program": "dft", "known_error": "In our tests on six simple semiconductors and halides, the electrons' coupling lay within 20% of the value that follows from measurements in five (listed by Devreese, arXiv:cond-mat/0004497) and was half of it in CuCl (whose measured phonon we took from memory), and holes, edges of d or f bands and compounds of Pb, Bi or Po weren't tested."}, "notes": ["Spin–orbit coupling is left out. Where an edge is made of the levels of Te, other than s levels, it can change that carrier's mass severalfold, and the other values change with the mass.", "Masses are in electron masses, at the polar phonons' energy from each band edge, and α is the Fröhlich coupling. The model leaves out short-range forces, which can trap a carrier whatever its α.", "Here k is in the reciprocal vectors of the cell that is given.", "The remaining notes are on the crystal's structure and ground state.", "The gap in r²SCAN is typically 20 to 30% too narrow, by our tests."], "caution": "Some of these results are doubtful; see the notes after them.", "values": {"electron_frohlich_coupling": null, "electron_polaron_binding_meV": null, "electron_polaron_mass_m_e": null, "hole_frohlich_coupling": null, "hole_polaron_binding_meV": null, "hole_polaron_mass_m_e": null, "mean_longitudinal_polar_phonon_meV": null}, "structure": {"cell": {"a": 10.372, "b": 9.229, "c": 5.845, "beta": 105.66}, "sites": [["Ca", "4e", 0, 0.0985, 0.25], ["Ga", "8f", 0.208, 0.4092, 0.2448], ["Te", "4e", 0, 0.7189, 0.25], ["O", "8f", 0.1032, 0.1244, 0.6601], ["O", "8f", 0.1189, 0.2503, 0.09], ["O", "8f", 0.1766, 0.4393, 0.5343]], "relaxed_in": "r²SCAN", "starting_structure": "a calculated one from the Alexandria database"}, "ground_state": {"method": "r²SCAN", "program": "dft", "energy_above_hull_meV_per_atom": 84, "magnetic_order": "none"}, "notes_on_the_results": {"notes": ["A vibration at Γ is imaginary, at 64i cm⁻¹, so the crystal would distort. That vibration's kinetic energy is 39% Ca, 30% O and 25% Ga.", "ε∞ is 3.86. What follows is for the undistorted crystal, and leaves out any vibration that stays imaginary with the long wave's own field. By the others, 1/ε∞ − 1/ε₀, as a mean over directions, is 0.187. The longitudinal polar modes that screen most lie between 16 and 97 meV. One mean stands for them only roughly. Of all this, only ε∞ counts as a value.", "Electrons, at the zone-boundary point k = (1, 0, 0): the conductivity mass is 1.5, and α uses ⟨√m⟩² = 2.4. Summed over the polar modes, α is 5.07, and with a mean phonon of 53 meV the length √(ħ/2mω) is 5.5 Å. The polaron is bound by 288 meV, and its mass is 19. With the band's anisotropy, the coupling is taken to add to the polaron's mass as α = 6.86 would in a round band. By direction and band, the masses run from about 0.63 to 11 or more, so one mass stands for them only roughly. The polaron's mass is unsure, since at so strong a coupling it rises steeply with any error in α, and the carrier may trap itself. None of these numbers for the electrons counts as a value, since the crystal would distort.", "Holes, at a point near k = (0.55, 0.12, 0.23): the conductivity mass is 3.4, and α uses ⟨√m⟩² = 4.5. Summed over the polar modes, α is 6.67, and with a mean phonon of 54 meV the length √(ħ/2mω) is 4.0 Å. The polaron is bound by 409 meV, and its mass is 250. With the band's anisotropy, the coupling is taken to add to the polaron's mass as α = 9.21 would in a round band. By direction and band, the masses run from about 1.3 to 12 or more, so one mass stands for them only roughly. The polaron's binding and mass are unsure, since so strongly coupled a carrier may well trap itself and hop, which a large polaron's model doesn't describe. None of these numbers for the holes counts as a value, since the crystal would distort."]}, "run_times": {"this_property": ["r²SCAN DFPT Γ-point phonons, permittivity and Born charges with their ground state (20 atoms, 40 k-points, further k-points of its own for the field's response): 73 s on 16 vCPUs (Intel Xeon).", "r²SCAN single point with band energies, 2 runs (20 atoms, 40 k-points): 14 s (bands at 105 k-points) and 36 s (bands at 393 k-points) on 16 vCPUs (Intel Xeon).", "r²SCAN single point with band energies (20 atoms, 40 k-points, bands at 1 k-point): 10 s on 4 vCPUs (Intel Xeon).", "Together these used 33 vCPU-minutes."]}}